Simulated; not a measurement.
{"formula": "Li8N2Te", "space_group": "I4_1md", "property": "point defect", "of": {"defect": "Eu on Li's site", "site": ["Li", "8b", 0, 0.1542, 0.1845]}, "method": {"name": "HSE06 supercell at one k-point, with the atoms held where r²SCAN left them after a search in PBEsol, and corrected for its size", "program": "VASP 6.6.1, with our DFT code for the band gap and the permittivities, and pydefect 0.10.1 for the correction", "known_error": "Levels of a 4f shell weren't checked against measurement, but in r²SCAN Eu's lay 1.1 and 2.9 eV nearer the valence band, in two crystals, than an empirical model of spectra puts them."}, "notes": ["Each charge's spin was set by Hund's rule.", "The remaining notes are on the crystal's structure and ground state.", "The gap in r²SCAN is typically 20 to 30% too narrow, by our tests."], "caution": "Some of these results are doubtful; see the notes after them.", "structure": {"cell": {"a": 7.167, "c": 10.191}, "sites": [["Li", "4a", 0, 0, 0], ["Li", "4a", 0, 0, 0.4178], ["Li", "8b", 0, 0.1542, 0.1845], ["Li", "16c", 0.1861, 0.2456, 0.5476], ["N", "8b", 0, 0.269, 0.3759], ["Te", "4a", 0, 0, 0.7296]], "relaxed_in": "r²SCAN", "starting_structure": "a calculated one from the Materials Project"}, "values": {"stable_charges": null, "transition_levels": null}, "ground_state": {"method": "r²SCAN", "program": "our DFT code", "energy_above_hull_meV_per_atom": 0, "magnetic_order": "none"}, "notes_on_the_results": {"notes": ["Charges from +2 to −2 were calculated, in a supercell of 88 atoms whose images lie 10.1 Å apart. There, at one mean-value k-point, away from Γ, VASP relaxed 20 defect structures with PBEsol, and then, with r²SCAN, the best at each charge that the defect held. A relaxation stops, often at its first step in the second functional, once it is predicted to gain under 4 meV more in the first or 8 meV in the second, and that gain is counted. One that runs out of steps may have up to 50 meV left. The size correction (after Kumagai and Oba) uses a static permittivity of 14.9 to 15.2 by axis. Of three sites it is on the one that is lowest at a charge of +2, by 0.16 and 0.33 eV in PBEsol. Its other charges were started only there, and on another site its levels may differ. Of the four sites that Li has, only three were calculated.", "VASP then ran HSE06 on three of the defect's structures and on the perfect cell, with the atoms held. Those are the states that were stable in r²SCAN or might become so, with any other spin that lay lowest in PBEsol but that neither of the two could hold, and the hybrid hasn't tested any other charge. The valence-band top is the perfect cell's highest level, moved by r²SCAN's step from its k-point to the true top, and the gap of 3.4 eV is HSE06's by our DFT code. These values leave out spin–orbit coupling, which narrows the ground state's gap by 0.04 eV.", "Its levels in HSE06 aren't settled, since not every run finished soundly.", "Counting from the valence-band top, the study from r²SCAN's energies, in the same gap, has (+2/+1) at 0.93 eV; (+1/0) at 3.13 eV.", "These further numbers aren't settled. By HSE06's own states, at +1 and 0, (+1/0) lies 0.26 eV below the conduction-band bottom."]}, "run_times": {"this_property": ["Our DFT code, r²SCAN single point (22 atoms, 75 k-points): 12 s on 4 vCPUs (AMD EPYC).", "Our DFT code, HSE06 single point with band energies (22 atoms, 75 k-points, bands at 4 k-points): 1.8 min on 16 vCPUs (AMD EPYC).", "Our DFT code, r²SCAN single point with band energies (22 atoms, 75 k-points, bands at 4 k-points): 11 s on 4 vCPUs (AMD EPYC).", "Our DFT code, r²SCAN DFPT Γ-point phonons, permittivity and Born charges with their ground state (22 atoms, 75 k-points, further k-points of its own for the field's response): 39 s on 16 vCPUs (AMD EPYC).", "pydefect, finite-size charge corrections, 18 runs: 2 to 4 s each on 4 vCPUs, summing to 52 s.", "Its runs, timed or not, include those on the perfect crystal, and the semilocal search for the defect's structures."]}}